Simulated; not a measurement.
{"what": "the Si 2p and O 1s XPS lines at a defect", "defect": "a vacancy of O", "place": "0.6 Å into the amorphous SiO₂ from interface 1, 4H-SiC(11-20) under SiO₂", "stack": "SiO₂ on 4H-SiC(11-20)", "series": ["XPS lines: the O vacancy in a stack of SiO₂ on 4H-SiC(11-20), by its depth at interface 1, 4H-SiC(11-20) under SiO₂"], "model": "The clean cell has 247 atoms and is 10.7 × 10.1 Å in the plane. It repeats 15 Å of 4H-SiC and 11 Å of amorphous SiO₂, with no vacuum. In the plane the 4H-SiC has r²SCAN's lattice constant (a = 3.078 Å). The film is one small, fully bonded network of about 2.2 g/cm³, which stands in for the glass. Interface 1 has seven Si–O, four C–Si and three C–O bonds to the film. Interface 2 has seven Si–O, five C–Si and two C–O bonds to the film. The cell is one of 48 networks that were annealed by switching bonds under a model of springs, with four H atoms on chosen sorts of site. The learned potential PET-MAD relaxed the lowest, and r²SCAN chose among eight for a low energy, a clean gap, a small field in the channel and a usual density. The cell was aged until 47 anneals and pushes with PET-MAD proposed nothing that r²SCAN put 0.01 eV lower. r²SCAN then relaxed its atoms and its period. A real interface has many local structures, and this is only one.", "method": "XPS binding energies by ΔSCF in VASP 6.6.1, with plane waves to 420 eV and PAW potentials, in the screened hybrid HSE06, the meta-GGA r²SCAN and the GGA PBEsol, each self-consistent. A binding energy is the total energy with one core electron taken from one atom, less the ground state's, with the atoms held. The valence electrons relax about the hole. The hole is spherical and has no spin, and the other core electrons are frozen, so there are no multiplets, spin–orbit splittings, satellites or widths. The structures were relaxed beforehand in our DFT code's HSE06. The runs have the one k-point (¼, ¼, ¼). The electron leaves the cell, and the hole's periodic images are removed by this study's own solution of Komsa and Pasquarello's model, with the layers' calculated optical permittivities. That leaves a lone hole at its nearest interface, with the thick layer on each side going on for ever, and with any layer of under 8.5 Å between them as it is. No layer has free carriers. The defect has the lowest form that a search found near its site, from starts that were built by rule or proposed by learned potentials. It's named as it was built, and its bonds show what it became. Only a few of the added and near atoms have a hole. Most near ones were picked for a bond to an added atom or for the largest change of their potential in our DFT code, so they aren't typical. Each charge has the spin that a search for lower electronic states found in our DFT code, and keeps it with the hole. Of the charges that stayed at the defect, those given are up to three that HSE06 has lowest as the Fermi level crosses the gap of 4H-SiC, with the one at its top, and the neutral one of a bare O vacancy. None under −4 was tried, and those over +4 only for some impurities and added protons. The defect's own images are removed by that model too, with static permittivities, and its cell is lined up with the clean stack at the far atoms. The PAW files are C, H, O and Si_GW. VASP's warning from BRMIX comes once, as a charged cell's run starts from neutral atoms' densities, and is harmless there. Where mixing didn't settle, a run went on by direct minimisation, and any error from FEXCP is that first try's.", "known_errors": "Against measurements, this study's HSE06 values (r²SCAN's at metals) were off on average by 0.32 eV (28.4%) in 55 shifts of atoms at interfaces or defects (with the right sign in 50 of the 51 of 0.3 eV or more), 0.33 eV (12.1%) in 16 shifts between layers (with the right sign in 16 of the 16 of 0.3 eV or more) and 0.42 eV (42% of a typical shift of 1 eV) in 38 lines counted from another element's or from a metal's Fermi level. Our marks are 25% with nine right signs in ten for each of the first two groups, and 0.5 eV for the third. By those, the first misses. Without GeO₂'s values, whose miss led us to change Ge's PAW file, the first group was 0.29 eV (26.6%) off, and the first misses. 49 more measured values have no calculated one. A measured peak's assignment to a bonding is itself often inferred, and some were measured on another shell, as Ga's and Ge's 3d. Of the shifts in the first two groups, Si's 36 were 0.20 eV (10.8%) off; O's 12 were 0.50 eV (32.1%) off. As a test of the frozen core, HSE06's shifts between gas molecules were set against all-electron ΔSCF in PySCF: Si 2p was, on average over 5 shifts, 0.26 eV (12%) too large; O 1s was, on average over 15 shifts, 0.02 eV (1%) off. In r²SCAN, a cell of twice the area moved six shifts in three clean stacks by up to 0.04 eV (4% of a shift of 1 eV), and a 4 × 4 mesh of k-points by up to 0.01. A shift between two layers includes this model's interface dipole. Its error can only be judged from the band offsets, which have the functional's own error too. Over this study's defects the size checks average 0.02, 0.03 and 0.07 eV at charges 0, ±1 and ±2 (about 9, 3 and 6% of the initial-state changes), though far-reaching forms have none. At ±3 and ±4, where few have one, the correction for the defect's images averages 0.4 eV (25%). No higher charge has one, so those are the least sure. ", "notes": ["An unpaired electron splits the lines of the atoms that it lies on, and the values are of the mean.", "A hole and its periodic images can pull an empty level under the filled ones, and the lowest state then has electrons in that level, which sudden photoemission need not put there. Where that happened or was likely, or the run didn't settle, the value is instead that of the state which direct minimisation reaches from the ground state's orbitals, with no empty bands, of which VASP warns. That is so in r²SCAN for Si181 in charge +2.", "No value is given where the hole pulls an empty level under the filled ones, and draws electrons into it, which sudden photoemission need not do. That is so in PBEsol for Si181 in charge +2, and in r²SCAN and PBEsol for Si151 in charge +2, Si181 in charge +1, Si151 in charge +1 and O206 in charge +1.", "No value is given where it wasn't run, as r²SCAN's hole had drawn electrons into an empty level. That is so in HSE06 for Si151 in charge +2, Si181 in charge +1 and Si151 in charge +1.", "No value is given where the far atoms' levels don't move as a lone hole would move them, so that its images can't be removed. That is so in PBEsol for O206 in charge +2.", "No value is given where a run didn't converge or gave no result. That is so in HSE06 for O206 in charge +1."], "conventions": "A shift is positive where the binding energy is higher, and counts from a layer's mean line in the clean stack: Si 2p from that of the 4H-SiC and O 1s from that of the amorphous SiO₂. A mean line is that of the layer's regular inner atoms, with their mean initial state and the mean screening of up to three of them. A shift's initial-state part is that of the core's Kohn–Sham level in the ground state, and its final-state part is the rest, which comes from how the hole is screened. Each binding energy is calculated as a difference from the same line in a gas, and put on an absolute scale by the measured Si 2p at 107.3 eV in SiH₄ (as given in Ozaki, arXiv:1607.05544, 2016) and O 1s at 539.9 eV in H₂O (as given in Huang, J. Chem. Theory Comput., 20, 7990, 2024). A shift uses no measured value. The valence edge of 4H-SiC is its bulk's, at the layer's middle in the clean stack, in each functional's own bands, and a crystal's includes spin–orbit coupling. Its distance from this cell's last filled level is our DFT code's, with r²SCAN's for PBEsol. A measurement from the Fermi level is higher by that level's height over the edge. An IAO charge is an atom's charge in our DFT code's intrinsic atomic orbitals, in HSE06, without the hole. Atoms keep their numbers in the clean stack. A depth counts from the plane that divides two layers, which an interface's own atoms can lie on either side of. Both interfaces are 4H-SiC(11-20) under SiO₂. Added atoms follow the last. A change is an atom's binding energy with the defect, less its own in the clean stack. Places in Å count from the defect's centre, with z across the layers. A size check is what a cell of twice the area, relaxed again, would add to a line's initial-state part, going by the potential at that atom in our DFT code's HSE06. The values don't include it.", "mean_lines_of_the_clean_stack": [{"line": "Si 2p", "layer": "4H-SiC", "inner_atoms": 48, "of_which_a_hole_counts_in_the_mean": 1, "shift_eV": "the zero", "Si 2p binding energy from the valence edge of 4H-SiC, eV": {"HSE06": 99.23, "r²SCAN": 99.61, "PBEsol": 99.81}, "standard_deviation_of_their_initial_state_shifts_in_PBEsol_eV": 0.04, "slope_of_the_layer's_initial_state_shifts_along_z_in_PBEsol_eV_per_nm": -0.04, "part of the line that is screening by the other layers, in the continuum model, eV": 0.04}, {"line": "Si 2p", "layer": "amorphous SiO₂", "inner_atoms": 14, "of_which_a_hole_counts_in_the_mean": 3, "shift_eV": {"HSE06": 2.46, "r²SCAN": 2.53, "PBEsol": 2.36}, "Si 2p binding energy from the valence edge of 4H-SiC, eV": {"HSE06": 101.69, "r²SCAN": 102.14, "PBEsol": 102.17}, "standard_deviation_of_their_initial_state_shifts_in_PBEsol_eV": 0.17, "slope_of_the_layer's_initial_state_shifts_along_z_in_PBEsol_eV_per_nm": -0.17, "part of the line that is screening by the other layers, in the continuum model, eV": -0.17}, {"line": "O 1s", "layer": "amorphous SiO₂", "inner_atoms": 26, "of_which_a_hole_counts_in_the_mean": 3, "shift_eV": "the zero", "O 1s binding energy from the valence edge of 4H-SiC, eV": {"HSE06": 530.8, "r²SCAN": 531.32, "PBEsol": 531.57}, "standard_deviation_of_their_initial_state_shifts_in_PBEsol_eV": 0.13, "slope_of_the_layer's_initial_state_shifts_along_z_in_PBEsol_eV_per_nm": -0.17, "part of the line that is screening by the other layers, in the continuum model, eV": -0.19}], "the_same_atoms_in_the_clean_stack": [{"atom": "Si181", "place": "0.7 Å into the amorphous SiO₂ from interface 1", "bonds_angstrom": {"O218": 1.602, "O215": 1.62, "O206": 1.664, "C150": 1.898}, "iao_charge": 1.65, "Si 2p shift, eV": {"HSE06": 1.5, "r²SCAN": 1.55, "PBEsol": 1.41}, "parts_of_PBEsol's_shift_eV": {"initial_state": 0.63, "final_state": 0.78}}, {"atom": "Si151", "place": "0.7 Å into the 4H-SiC from interface 1", "bonds_angstrom": {"O215": 1.633, "C152": 1.86, "C138": 1.88, "C158": 1.882}, "iao_charge": 1.29, "Si 2p shift, eV": {"HSE06": 0.56, "r²SCAN": 0.57, "PBEsol": 0.53}, "parts_of_PBEsol's_shift_eV": {"initial_state": 0.18, "final_state": 0.35}}, {"atom": "O206", "place": "0.6 Å into the amorphous SiO₂ from interface 1", "bonds_angstrom": {"C156": 1.454, "Si181": 1.664}, "bond_angles_degrees": [118], "iao_charge": -0.65, "O 1s shift, eV": {"HSE06": -0.8, "r²SCAN": -0.84, "PBEsol": -0.78}, "parts_of_PBEsol's_shift_eV": {"initial_state": 0.41, "final_state": -1.19}}], "with_the_defect": [{"charge": "+2", "net_spin_moment_mu_B": 0, "Fermi levels at which our DFT code's HSE06 has it lowest of the charges that stayed at the defect, in eV over the valence edge of 4H-SiC where that layer comes nearest, in a gap of 3.13 eV": [0.0, 0.0], "place": "0.6 Å into the amorphous SiO₂ from interface 1", "new_bonds_angstrom": {"H162–Si181": 1.81}, "atoms_with_a_hole": [{"atom": "Si181", "which": "2.2 Å from the defect's centre", "place": "0.8 Å into the amorphous SiO₂ from interface 1", "bonds_angstrom": {"O218": 1.557, "O206": 1.652, "H162": 1.811, "C150": 1.823}, "iao_charge": 1.55, "Si 2p shift, eV": {"HSE06": 3.24, "r²SCAN": 3.12}, "change_eV": {"HSE06": 1.74, "r²SCAN": 1.57}, "size_check_eV": 0.0}, {"atom": "Si151", "which": "1.9 Å from the defect's centre", "place": "1.0 Å into the 4H-SiC from interface 1", "bonds_angstrom": {"C158": 1.804, "C138": 1.805, "C152": 1.813}, "bond_angles_degrees": [116, 118, 118], "iao_charge": 1.17, "size_check_eV": -0.03}, {"atom": "O206", "which": "2.1 Å from the defect's centre", "place": "0.5 Å into the amorphous SiO₂ from interface 1", "bonds_angstrom": {"C156": 1.467, "Si181": 1.652}, "bond_angles_degrees": [111], "iao_charge": -0.61, "O 1s shift, eV": {"HSE06": 1.21, "r²SCAN": 1.1}, "change_eV": {"HSE06": 2.01, "r²SCAN": 1.94}, "size_check_eV": -0.01}], "near_atoms_angstrom": {"Si151": [1.0, 0.31, -1.6], "O206": [-0.7, -2.02, -0.14], "Si181": [-1.97, -1.03, 0.21], "C152": [0.8, 2.09, -1.3], "O218": [-2.02, -0.35, 1.61], "O213": [-1.67, 2.24, -0.11], "Si168": [-0.16, 2.81, 0.18], "C138": [-0.07, -0.46, -2.83], "O236": [0.5, 2.43, 1.59], "C158": [2.63, -0.43, -1.37], "C150": [-2.77, -0.47, -1.33], "C156": [-1.02, -2.89, -1.28], "O197": [2.05, -2.69, 0.12], "Si131": [-1.84, 0.19, -2.87], "O216": [3.17, -0.6, 1.35], "O201": [-0.3, -0.69, 3.53], "Si185": [3.59, 0.3, 0.08]}, "PBEsol's initial-state changes of the near atoms' lines, with no hole, eV": {"Si151 2p": 1.62, "O206 1s": 2.16, "Si181 2p": 1.9, "C152 1s": 1.66, "O218 1s": 1.82, "O213 1s": 1.02, "Si168 2p": 1.0, "C138 1s": 1.44, "O236 1s": 0.88, "C158 1s": 1.31, "C150 1s": 1.23, "C156 1s": 1.54, "O197 1s": 0.84, "Si131 2p": 1.04, "O216 1s": 0.93, "O201 1s": 0.8, "Si185 2p": 0.96}}, {"charge": "+1", "net_spin_moment_mu_B": 1, "hirshfeld_spins_in_dft's_HSE06": {"Si151": 0.2, "Si181": 0.22, "O206": 0.12}, "Fermi levels at which our DFT code's HSE06 has it lowest of the charges that stayed at the defect, in eV over the valence edge of 4H-SiC where that layer comes nearest, in a gap of 3.13 eV": [0.01, 0.13], "place": "0.6 Å into the amorphous SiO₂ from interface 1", "atoms_with_a_hole": [{"atom": "Si181", "which": "1.5 Å from the defect's centre", "place": "0.6 Å into the amorphous SiO₂ from interface 1", "bonds_angstrom": {"O218": 1.589, "O206": 1.667, "C150": 1.869}, "bond_angles_degrees": [107, 111, 118], "iao_charge": 1.35, "size_check_eV": 0.0}, {"atom": "Si151", "which": "1.6 Å from the defect's centre", "place": "0.8 Å into the 4H-SiC from interface 1", "bonds_angstrom": {"C152": 1.857, "C138": 1.857, "C158": 1.873}, "bond_angles_degrees": [110, 112, 115], "iao_charge": 0.91, "size_check_eV": -0.01}, {"atom": "O206", "which": "2.2 Å from the defect's centre", "place": "0.5 Å into the amorphous SiO₂ from interface 1", "bonds_angstrom": {"C156": 1.45, "Si181": 1.667}, "bond_angles_degrees": [118], "iao_charge": -0.58, "size_check_eV": -0.01}], "near_atoms_angstrom": {"Si181": [-1.37, -0.58, 0.0], "Si151": [0.82, 0.25, -1.4], "O206": [-0.71, -2.11, -0.13], "O218": [-1.74, -0.25, 1.51], "C152": [0.79, 2.11, -1.3], "O213": [-1.66, 2.23, -0.11], "Si168": [-0.15, 2.83, 0.16], "C138": [-0.09, -0.47, -2.85], "C158": [2.56, -0.42, -1.35], "O236": [0.52, 2.45, 1.58], "C150": [-2.73, -0.48, -1.29], "C156": [-1.05, -2.91, -1.29], "O197": [2.04, -2.71, 0.13], "Si131": [-1.86, 0.15, -2.88], "O216": [3.16, -0.61, 1.37], "Si185": [3.57, 0.29, 0.08], "Si170": [-1.78, -0.66, 3.09]}, "PBEsol's initial-state changes of the near atoms' lines, with no hole, eV": {"Si181 2p": 0.97, "Si151 2p": 0.71, "O206 1s": 1.33, "O218 1s": 0.85, "C152 1s": 0.9, "O213 1s": 0.7, "Si168 2p": 0.51, "C138 1s": 0.76, "C158 1s": 0.72, "O236 1s": 0.51, "C150 1s": 0.68, "C156 1s": 0.8, "O197 1s": 0.38, "Si131 2p": 0.47, "O216 1s": 0.45, "Si185 2p": 0.45, "Si170 2p": 0.55}}, {"charge": "0", "net_spin_moment_mu_B": 0, "Fermi levels at which our DFT code's HSE06 has it lowest of the charges that stayed at the defect, in eV over the valence edge of 4H-SiC where that layer comes nearest, in a gap of 3.13 eV": [0.13, 3.13], "place": "0.6 Å into the amorphous SiO₂ from interface 1", "new_bonds_angstrom": {"Si151–Si181": 2.43}, "atoms_with_a_hole": [{"atom": "Si181", "which": "1.3 Å from the defect's centre", "place": "0.6 Å into the amorphous SiO₂ from interface 1", "bonds_angstrom": {"O218": 1.62, "O206": 1.678, "C150": 1.941, "Si151": 2.427}, "iao_charge": 1.23, "Si 2p shift, eV": {"HSE06": 0.87, "r²SCAN": 0.86, "PBEsol": 0.81}, "parts_of_PBEsol's_shift_eV": {"initial_state": 0.53, "final_state": 0.28}, "change_eV": {"HSE06": -0.63, "r²SCAN": -0.68, "PBEsol": -0.6}, "parts_of_PBEsol's_change_eV": {"initial_state": -0.1, "final_state": -0.5}, "size_check_eV": -0.01}, {"atom": "Si151", "which": "1.5 Å from the defect's centre", "place": "0.7 Å into the 4H-SiC from interface 1", "bonds_angstrom": {"C152": 1.887, "C138": 1.903, "C158": 1.942, "Si181": 2.427}, "iao_charge": 0.74, "Si 2p shift, eV": {"HSE06": -0.06, "r²SCAN": -0.09, "PBEsol": -0.04}, "parts_of_PBEsol's_shift_eV": {"initial_state": -0.01, "final_state": -0.03}, "change_eV": {"HSE06": -0.62, "r²SCAN": -0.67, "PBEsol": -0.57}, "parts_of_PBEsol's_change_eV": {"initial_state": -0.19, "final_state": -0.38}, "size_check_eV": -0.01}, {"atom": "O206", "which": "2.3 Å from the defect's centre", "place": "0.5 Å into the amorphous SiO₂ from interface 1", "bonds_angstrom": {"C156": 1.452, "Si181": 1.678}, "bond_angles_degrees": [118], "iao_charge": -0.65, "O 1s shift, eV": {"HSE06": -0.94, "r²SCAN": -0.98, "PBEsol": -0.91}, "parts_of_PBEsol's_shift_eV": {"initial_state": 0.43, "final_state": -1.34}, "change_eV": {"HSE06": -0.14, "r²SCAN": -0.14, "PBEsol": -0.13}, "parts_of_PBEsol's_change_eV": {"initial_state": 0.02, "final_state": -0.15}, "size_check_eV": -0.01}], "near_atoms_angstrom": {"Si181": [-1.2, -0.58, -0.03], "Si151": [0.71, 0.24, -1.28], "O218": [-1.68, -0.26, 1.48], "O206": [-0.76, -2.2, -0.08], "C152": [0.79, 2.12, -1.31], "O213": [-1.67, 2.26, -0.11], "Si168": [-0.15, 2.84, 0.13], "C158": [2.54, -0.42, -1.34], "C138": [-0.09, -0.46, -2.87], "O236": [0.52, 2.48, 1.57], "C150": [-2.69, -0.48, -1.27], "C156": [-1.05, -2.94, -1.3], "O197": [2.03, -2.71, 0.13], "Si131": [-1.86, 0.14, -2.88], "O216": [3.17, -0.6, 1.38], "Si170": [-1.75, -0.66, 3.04], "Si185": [3.56, 0.29, 0.07]}, "PBEsol's initial-state changes of the near atoms' lines, with no hole, eV": {"Si181 2p": -0.1, "Si151 2p": -0.19, "O218 1s": 0.03, "O206 1s": 0.02, "C152 1s": 0.2, "O213 1s": 0.16, "Si168 2p": 0.02, "C158 1s": 0.18, "C138 1s": -0.04, "O236 1s": 0.14, "C150 1s": -0.03, "C156 1s": -0.02, "O197 1s": -0.03, "Si131 2p": -0.11, "O216 1s": 0.02, "Si170 2p": 0.12, "Si185 2p": 0.0}}], "agreement_of_the_functionals_on_the_changes": {"margin": 0.1, "all methods": {"on_each_atom's_sign": {"agree": 5, "disagree": 0}, "on_each_pair's_order": {"agree": 9, "disagree": 0, "too_close_to_tell": 1}}, "r²SCAN against HSE06": {"on_each_atom's_sign": {"agree": 5, "disagree": 0}, "on_each_pair's_order": {"agree": 9, "disagree": 0, "too_close_to_tell": 1}, "mean_difference": -0.068, "mean_absolute_difference_as_percent_of_the_mean_size": 6.6, "mean_absolute_difference_in_changes_between_atoms_as_percent_of_their_mean_size": 4.7}, "PBEsol against HSE06": {"on_each_atom's_sign": {"agree": 3, "disagree": 0}, "on_each_pair's_order": {"agree": 2, "disagree": 0, "too_close_to_tell": 1}, "mean_difference": 0.03, "mean_absolute_difference_as_percent_of_the_mean_size": 6.5, "mean_absolute_difference_in_changes_between_atoms_as_percent_of_their_mean_size": 8.2}}, "median minutes for one hole on 32 CPUs, with each functional starting from the last one's orbitals": {"PBEsol": 2.6, "r²SCAN": 3.2, "HSE06": 14.4}, "run_times": ["single points of the ground state in VASP, in PBEsol, then r²SCAN, then HSE06, 4 runs (246 to 247 atoms): 1,082 to 2,708 s each on 32 vCPUs (AMD EPYC).", "single points with a core hole in VASP, in PBEsol, then r²SCAN, then HSE06, 16 runs (246 to 247 atoms): 804 to 7,083 s each on 32 vCPUs (AMD EPYC, Intel Xeon).", "single points with a core hole and no empty bands in VASP, from PBEsol's ground state, in PBEsol, then r²SCAN (246 atoms): 576 s on 32 vCPUs (AMD EPYC).", "single points with a core hole in VASP, in PBEsol, then r²SCAN, 3 runs (246 atoms): 736 to 851 s each on 32 vCPUs (AMD EPYC, Intel Xeon)."]}